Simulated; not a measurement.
{"formula": "ZrTiIr", "space_group": "Pnma", "property": "electric field gradients and quadrupole couplings", "method": {"name": "r²SCAN", "program": "dft", "known_error": "These runs use's own PAW data, which differ from the ground state's."}, "notes": ["The gradients are for atoms at rest. Vzz is the tensor's principal value of largest size. A coupling is the size of eQVzz/h, for the isotope's tabulated quadrupole moment Q (Stone, IAEA, INDC(NDS)-0833, 2021).", "Spin–orbit coupling is left out, which can move the gradients at and beside Ir. In our tests it moved some heavy elements' by next to nothing, and Bi's in Bi₂Se₃ by over half."], "caution": "Some of these results are doubtful; see the notes after them.", "structure": {"cell": {"a": 6.536, "b": 4.317, "c": 7.812}, "sites": [["Zr", "4c", 0.0099, 0.25, 0.1814], ["Ti", "4c", 0.1473, 0.25, 0.5775], ["Ir", "4c", 0.2602, 0.25, 0.91]], "relaxed_in": "r²SCAN", "starting_structure": "a guess, made by putting other elements into another crystal's structure, and relaxing or resizing it with learned potentials"}, "values": {"sites": {"Zr": {"Vzz_1e21_V_per_m2": -3.24, "asymmetry": 0.22, "isotope": "91Zr", "quadrupole_coupling_size_MHz": 13.8, "highest_NQR_line_MHz": 4.1}, "Ti": {"Vzz_1e21_V_per_m2": 2.43, "asymmetry": 0.66, "isotope": "49Ti", "quadrupole_coupling_size_MHz": 14.5, "highest_NQR_line_MHz": 2.97}, "Ir": {"Vzz_1e21_V_per_m2": 21.2, "asymmetry": 0.09, "Vzz_axis": "towards a neighbouring Ti", "isotope": "191Ir", "quadrupole_coupling_size_MHz": 419, "highest_NQR_line_MHz": 210}}}, "ground_state": {"method": "r²SCAN", "program": "dft", "energy_above_hull_meV_per_atom": 24, "magnetic_order": "none"}, "notes_on_the_results": {"notes": ["Among the atoms of Ir, Vzz lies along 2 different directions.", "By Löwdin's projections in the DFT code, Ir's d orbitals hold 7.96 electrons, and dxy + dx²−y² − (dxz + dyz)/2 − dz² is −0.01, with z along the axis of Vzz. These counts move charge from anions to cations, so they compare only between sites with like neighbours, and to about 0.03 electron. A positive imbalance makes Vzz more positive, but uneven p orbitals, which aren't counted, often outweigh it.", "The gradient at Ir is less sure than the known error says.", "At Zr and Ti, a coarser mesh of k-points may change the gradient by up to a quarter, or by 0.04 × 10²¹ V/m² where it is small.", "The remaining notes are on the crystal's structure and ground state.", "The crystal lies 24 meV per atom above another structure of this formula, one from Alexandria in space group Imma."]}, "run_times": {"this_property": ["r²SCAN single point with electric field gradients (12 atoms, 840 k-points): 2.1 min on 4 vCPUs (Intel Xeon).", "r²SCAN single point with electric field gradients on a coarser k-mesh as a check (12 atoms, 420 k-points): 83 s on 4 vCPUs (Intel Xeon).", "r²SCAN single point (12 atoms, 420 k-points): 20 s on 16 vCPUs (Intel Xeon).", "Together these used 19 vCPU-minutes."]}}